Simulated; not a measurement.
{"formula": "Ti3Ir", "space_group": "Pm-3n", "property": "relaxed structure and ground state", "method": {"name": "optB86b-vdW", "program": "VASP 6.6.1", "in_general": "The crystal is relaxed with density functional theory in VASP, a plane-wave PAW code, using optB86b-vdW, a nonlocal van der Waals functional, with spin. DFT starts from a learned potential's guess (PET-MAD or PET-OMat) where that lies near the starting structure, and from the starting structure too where the guess goes far. A few collinear magnetic orders are tried wherever a moment survives, and the relaxation keeps the starting symmetry unless such an order lowers it. All this is at 0 K, for perfectly ordered crystals, without zero-point energy, spin–orbit coupling or a Hubbard U. VASP gives the energies, forces and stresses, and our own optimiser moves the atoms and the cell, with the stress corrected for the finite cutoff."}, "structure": {"cell": {"a": 4.978}, "sites": [["Ti", "6c", 0.25, 0, 0.5], ["Ir", "2a", 0, 0, 0]], "relaxed_in": "optB86b-vdW", "starting_structure": "a measured one from the Crystallography Open Database", "before_relaxation": {"space_group": "Pm-3n", "cell": {"a": 5.009}, "sites": [["Ti", "6c", 0.25, 0, 0.5], ["Ir", "2a", 0, 0, 0]]}}, "values": {"volume_Å3_per_atom": 15.42, "density_g_per_cm3": 9.04, "formation_energy_eV_per_atom": -0.584, "band_gap_eV": 0.0, "magnetic_order": "none"}, "measured": ["Measured at an unlisted temperature: a = 5.009 Å (Eremenko et al., Soviet Powder Metallurgy and Metal Ceramics 5, 487, 1966; COD 1537950). The relaxed volume is 1.9% smaller."], "notes_on_the_results": {"notes": ["Relaxed Ti₃Ir: space group Pm-3n, 8 atoms in the primitive cell, 15.42 Å³ per atom, 9.04 g/cm³", "Neighbours: Ti has 10 Ti (2 at 2.49 and 8 at 3.05 Å) and 4 Ir at 2.78 Å. Ir has 12 Ti at 2.78 Å [icosahedron].", "Formation energy: −0.584 eV per atom, from ω-Ti (space group P6/mmm; optB86b-vdW puts this form 11 meV per atom lower than hcp Ti) and fcc Ir (space group Fm-3m).", "Magnetism: no moments. No lower state came from starting with parallel or opposed spins.", "Band gap (optB86b-vdW): none, so it is a metal. The density of states at the Fermi level, averaged over about 0.1 eV, is 1.50 per eV per atom."]}, "run_times": {"this_calculation": ["VASP, optB86b-vdW single point, 8 runs (8 atoms): from 38 s (256 k-points, light settings) to 1.7 min (256 k-points, spin-polarised, light settings) on 16 vCPUs, summing to 9.3 min.", "VASP, optB86b-vdW single point (16 atoms, 128 k-points, spin-polarised, light settings): 5.5 min on 32 vCPUs (AMD EPYC).", "The learned potential PET-OMat, finite-difference Hessian to precondition DFT's relaxation (8 atoms): 6 s on 4 vCPUs (AMD EPYC).", "VASP, optB86b-vdW relaxation (8 atoms, 256 k-points, 3 steps): 1.7 min on 16 vCPUs (AMD EPYC).", "VASP, optB86b-vdW single point with band energies (8 atoms, 500 k-points, bands at 44 k-points): 73 s on 16 vCPUs (AMD EPYC).", "Together these used 6.2 vCPU-hours."]}}